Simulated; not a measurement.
{"formula": "AgCd2AlSe4", "space_group": "I-42m", "property": "phonon spectrum", "method": {"name": "harmonic phonons by finite displacements in r²SCAN+rVV10", "program": "The DFT code for the forces and phonopy 4.13 for the interpolation, with our own scripts for the force constants and sums", "known_error": "In our tests of r²SCAN on insulators without moments, the highest optical frequency at Γ, without any longitudinal shift, was typically 1.3% from the measured one (91 crystals) and the entropy at 298 K 1.2% (62), with nine in ten within about 6 and 4%, but one soft polar mode was 30% too low."}, "notes": ["The force constants are from frozen waves at 4 distinct wavevectors, on a superlattice that is at least 12 Å across.", "The LO–TO splitting is from Born charges and ε∞ found by perturbation theory with r²SCAN.", "The optical frequencies at Γ are without the shift of the longitudinal modes.", "The sums over the modes are given whether or not the crystal survives to each temperature, and leave out anharmonicity and thermal expansion.", "An instability between the calculated wavevectors could be missed, as could a weak one to a uniform strain.", "The Debye temperature is that of a Debye spectrum with the same mean frequency, and can lie far from the usual one, which rests on the sound waves.", "The dispersion's lines are in the reciprocal axes of the conventional cell, and run from Γ up to the wave that doubles the primitive cell. A point with * is interpolated, which is least sure for the lowest branches, and can make a real mode imaginary. At ζ = 0 the longitudinal modes have their shift for that direction.", "Wavevectors q are in the reciprocal axes of the conventional cell.", "The remaining notes are on the crystal's structure and ground state.", "r²SCAN+rVV10 puts Cu's and Ag's filled d levels too high, so such a compound's gap is typically 0.6 to 1.1 eV too narrow, and can close."], "structure": {"cell": {"a": 6.048, "c": 11.497}, "sites": [["Ag", "2a", 0, 0, 0], ["Cd", "4d", 0, 0.5, 0.25], ["Al", "2b", 0, 0, 0.5], ["Se", "8i", 0.2317, 0.2317, 0.3836]], "relaxed_in": "r²SCAN+rVV10", "starting_structure": "a calculated one, made by putting other elements into a structure from the Materials Project or the Crystallography Open Database and relaxing it with the learned potential PET-OMat"}, "values": {"has_imaginary_modes": false, "highest_frequency_cm-1": 371, "optical_frequencies_at_gamma_cm-1": [30, 30, 50, 54, 76, 76, 129, 129, 155, 158, 159, 168, 175, 175, 187, 187, 202, 205, 343, 353, 353], "highest_longitudinal_frequency_at_gamma_cm-1": 371, "frequencies_at_zone_boundary_cm-1": {"q = (1/2, 1/2, 0)": [28, 32, 32, 35, 42, 46, 65, 68, 104, 124, 134, 148, 153, 161, 164, 170, 176, 185, 189, 201, 213, 351, 358, 367], "q = (0, 0, 1)": [29, 29, 35, 39, 39, 45, 64, 64, 91, 122, 136, 136, 153, 172, 172, 174, 182, 187, 188, 188, 216, 360, 360, 362], "q = (1/2, 0, 1/2)": [32, 32, 42, 45, 48, 62, 67, 70, 98, 114, 120, 140, 161, 164, 166, 169, 181, 187, 195, 199, 211, 341, 361, 367]}, "dispersion_cm-1": {"(ζ, 0, 0)": {"ζ = 0": [0, 0, 0, 30, 30, 50, 54, 76, 78, 129, 137, 155, 158, 159, 168, 175, 175, 187, 199, 202, 205, 343, 353, 371], "ζ = 1/4*": [22, 26, 35, 35, 47, 50, 59, 74, 76, 123, 130, 155, 159, 159, 169, 172, 175, 187, 199, 201, 208, 341, 356, 370], "ζ = 1/2*": [31, 38, 39, 40, 51, 63, 65, 71, 92, 118, 120, 142, 158, 165, 168, 169, 179, 188, 194, 200, 211, 342, 361, 367], "ζ = 3/4*": [32, 36, 38, 43, 47, 49, 62, 69, 96, 127, 129, 129, 159, 164, 171, 172, 184, 187, 189, 195, 213, 352, 361, 362], "ζ = 1": [29, 29, 35, 39, 39, 45, 64, 64, 91, 122, 136, 136, 153, 172, 172, 174, 182, 187, 188, 188, 216, 360, 360, 362]}, "(ζ, ζ, 0)": {"ζ = 0": [0, 0, 0, 30, 30, 50, 54, 76, 78, 129, 137, 155, 158, 159, 168, 175, 175, 187, 199, 202, 205, 343, 353, 371], "ζ = 1/8*": [17, 21, 31, 34, 36, 49, 57, 73, 78, 128, 129, 156, 159, 160, 167, 174, 174, 186, 199, 201, 207, 342, 355, 370], "ζ = 1/4*": [29, 30, 35, 37, 48, 61, 64, 65, 81, 118, 131, 152, 161, 161, 165, 172, 175, 185, 198, 200, 209, 343, 360, 366], "ζ = 3/8*": [29, 34, 35, 38, 44, 51, 65, 68, 96, 120, 133, 149, 157, 163, 163, 170, 176, 184, 193, 201, 212, 348, 361, 365], "ζ = 1/2": [28, 32, 32, 35, 42, 46, 65, 68, 104, 124, 134, 148, 153, 161, 164, 170, 176, 185, 189, 201, 213, 351, 358, 367]}, "(0, 0, ζ)": {"ζ = 0": [0, 0, 0, 30, 30, 50, 54, 76, 76, 129, 129, 157, 158, 168, 175, 175, 179, 187, 187, 202, 205, 353, 353, 362], "ζ = 1/4*": [11, 11, 26, 31, 31, 48, 55, 75, 75, 130, 130, 154, 157, 169, 174, 174, 177, 187, 187, 201, 208, 354, 354, 362], "ζ = 1/2*": [21, 21, 33, 33, 43, 44, 62, 70, 70, 133, 133, 144, 155, 172, 174, 174, 175, 188, 188, 197, 212, 356, 356, 362], "ζ = 3/4*": [28, 28, 36, 36, 38, 45, 66, 66, 80, 131, 136, 136, 154, 173, 173, 174, 177, 188, 188, 192, 215, 359, 359, 362], "ζ = 1": [29, 29, 35, 39, 39, 45, 64, 64, 91, 122, 136, 136, 153, 172, 172, 174, 182, 187, 188, 188, 216, 360, 360, 362]}}, "density_of_states": {"bin_width_cm-1": 20, "percent_of_modes": [0, 14, 10, 9, 2, 2, 8, 8, 15, 13, 5, 0, 0, 0, 0, 0, 0, 6, 6]}, "mean_frequency_cm-1": 148, "mean_frequency_by_element_cm-1": {"Ag": 72, "Cd": 99, "Al": 312, "Se": 151}, "debye_temperature_of_the_mean_frequency_K": 284, "widest_gap_cm-1": 124, "branch_groups": [{"branches": 9, "range_cm-1": [0, 105], "kinetic_energy_percent": {"Cd": 42, "Se": 31, "Ag": 24}}, {"branches": 12, "range_cm-1": [114, 216], "kinetic_energy_percent": {"Se": 72, "Cd": 19}}, {"branches": 3, "range_cm-1": [340, 371], "kinetic_energy_percent": {"Al": 82, "Se": 17}}], "zero_point_energy_meV_per_atom": 27.5, "vibrational_free_energy_meV_per_atom": {"50 K": 26, "100 K": 19, "200 K": -7, "298 K": -43, "600 K": -199, "1000 K": -466}, "vibrational_entropy_J_per_K_mol_atoms": {"50 K": 8.0, "100 K": 17.5, "200 K": 31.4, "298 K": 40.5, "600 K": 57.4, "1000 K": 70.0}, "isochoric_heat_capacity_J_per_K_mol_atoms": {"50 K": 10.3, "100 K": 17.2, "200 K": 22.1, "298 K": 23.5, "600 K": 24.6, "1000 K": 24.8}, "isochoric_specific_heat_at_298_K_J_per_g_K": 0.279, "mean_on_site_force_constant_N_per_m": {"Ag": 47, "Cd": 90, "Al": 170, "Se": 129}, "rms_displacement_along_one_axis_at_298_K_Å": {"Ag": 0.185, "Cd": 0.147, "Al": 0.113, "Se": 0.127}, "rms_displacement_along_one_axis_at_0_K_Å": {"Ag": 0.056, "Cd": 0.048, "Al": 0.053, "Se": 0.046}, "rms_displacement_by_axis_at_298_K_Å": {"Ag": {"c": 0.194, "perpendicular to c": 0.181}, "Cd": {"c": 0.149, "perpendicular to c": 0.145}, "Al": {"c": 0.11, "perpendicular to c": 0.115}, "Se": {"c": 0.131, "perpendicular to c": 0.124}}}, "ground_state": {"method": "r²SCAN+rVV10", "program": "dft", "energy_above_hull_meV_per_atom": 0, "magnetic_order": "none"}, "notes_on_the_results": {"notes": ["The zone's boundary is listed only where a wave doubles the cell. The softest mode there has 35% of its kinetic energy on Se, 33% on Cd and 32% on Ag. Ag moves furthest."]}, "run_times": {"this_property": ["r²SCAN+rVV10 single point (8 atoms, 128 k-points): 17 s on 4 vCPUs (AMD EPYC).", "r²SCAN+rVV10 single point, 34 runs: from 8 s (8 atoms, 128 k-points) to 24 s (16 atoms, 64 k-points) on 16 vCPUs (AMD EPYC), summing to 9.9 min.", "r²SCAN DFPT permittivity and Born charges with their ground state (8 atoms, 5×5×5 k-mesh, further k-points of its own for the field's response): 47 s on 16 vCPUs (AMD EPYC).", "phonopy, phonon spectrum and thermal properties from given force constants (8 atoms): 2 s on 4 vCPUs (AMD EPYC).", "phonopy, phonon density of states from given force constants (8 atoms): 1 s on 4 vCPUs (AMD EPYC).", "phonopy, phonon dispersion from given force constants (8 atoms): 2 s on 4 vCPUs (AMD EPYC).", "Together these used 2.9 vCPU-hours."]}}